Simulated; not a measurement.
{"formula": "NaP", "space_group": "P2_12_12_1", "property": "doping limits", "method": {"name": "r²SCAN supercells of the charged native defects, at one k-point, corrected for their size, and set against HSE06's band edges", "program": "VASP 6.6.1, with our DFT code for the band edges and the permittivity, and pydefect 0.10.1 for the correction", "known_error": "Where two crystals' limits differed by 0.75 eV or more, the one with the lower value had reached the higher measured carrier density in 26 of 26 p-type pairs, mostly against three oxides, and 36 of 47 n-type ones, and in wide gaps the limits can be too hopeful by 0.7 eV or more."}, "notes": ["A limit is the Fermi level at which the first of these native defects costs nothing, and says nothing of whether a dopant dissolves or is shallow.", "The remaining notes are on the crystal's structure and ground state.", "The gap in r²SCAN is typically 20 to 30% too narrow, by our tests."], "caution": "Some of these results are doubtful; see the notes after them.", "values": {"host_band_gap_eV": 1.55, "p_type_limit_above_valence_band_eV": -0.45, "n_type_limit_below_conduction_band_eV": 0.19, "growth_for_these_limits": "the best for each doping"}, "structure": {"cell": {"a": 5.605, "b": 6.02, "c": 10.084}, "sites": [["Na", "4a", 0.1149, 0.1125, 0.4185], ["Na", "4a", 0.1557, 0.3349, 0.7843], ["P", "4a", 0.1121, 0.5566, 0.5338], ["P", "4a", 0.1543, 0.1798, 0.1166]], "relaxed_in": "r²SCAN", "starting_structure": "a measured one from the Crystallography Open Database"}, "ground_state": {"method": "r²SCAN", "program": "our DFT code", "energy_above_hull_meV_per_atom": 0, "magnetic_order": "none"}, "notes_on_the_results": {"notes": ["The limits are from vacancies of Na and P; interstitial Na and P; the antisites Na on P and P on Na. Net charges are in brackets, with any spin. The elements' usual charges are no guide here, so each is taken with its electrons paired at growing charges of both signs, up to one that is too great for it, and beyond 4 only as far as its ions' full charges lead. One that involves only Na keeps its usual charge, though. Unpaired electrons are tried where one of those states has a level for them. A listed state needn't be the defect's stable one anywhere in the gap, and at a high charge may include carriers that the host traps beside it. A defect that rebuilds its bonds in a way that wasn't calculated may cost less, which would make a limit too hopeful. The supercell has 64 atoms, and its images lie 11.7 Å apart. There, at one mean-value k-point, away from Γ, VASP relaxed 90 defect structures with PBEsol, and then, with r²SCAN, each defect's best at each charge that it held. A relaxation stops, often at its first step in the second functional, once it is predicted to gain under 4 meV more in the first or 8 meV in the second, and that gain is counted. One that runs out of steps may have up to 50 meV left. The size correction (after Kumagai and Oba) uses a static permittivity of 10.4 to 14.3 by axis.", "Aligned by the mean electrostatic potential, HSE06's valence-band top lies 0.28 eV below r²SCAN's, and its conduction-band bottom 0.07 eV above r²SCAN's, whose gap is 1.20 eV with the supercell's settings. The chemical potentials are bounded by the crystal's competing phases, calculated in our DFT code with r²SCAN at 0 K. Any lower form of its own formula is ignored.", "p-type limit: −0.45 eV, counted from the valence-band top into the gap, and so inside the band. Only with the Fermi level there would interstitial Na (+) cost nothing. This is in the growth that favours p-type doping most, with chemical potentials, counted from the elements at 0 K, of −0.77 eV for Na and −0.25 eV for P, in equilibrium with solid Na₃P₇ (structure by analogy). The limit depends on how stable solid Na₃P₇ really is, for which only a predicted structure was used.", "In that growth, with the Fermi level at the valence-band top, the formation energies, in the order in which the donors would pin it, are 0.45 eV for interstitial Na (+), 1.00 eV for Na on P (2+), 0.54 eV for the P vacancy (+), 3.34 eV for Na on P (4+), 2.58 eV for Na on P (3+, spin 1/2), 0.90 eV for interstitial P (+), 1.84 eV for P on Na (2+), 1.98 eV for P on Na (+, spin 1/2) and 2.04 eV for Na on P (+, spin 1/2). Where a defect costs more at a greater charge, by these energies it never takes that charge with the Fermi level in the gap. Interstitial Na (+) has 5 P at 2.81 to 3.16 Å and 4 Na at 2.86 to 3.01 Å, and 2 Na atoms have moved 0.9 to 1.0 Å away from it.", "n-type limit: 0.19 eV, counted from the conduction-band bottom into the gap. With the Fermi level there, the Na vacancy (−) costs nothing. By HSE06's edges that is too near the edge to tell whether n-type doping is hindered. This is in the growth that favours n-type doping most, with chemical potentials, counted from the elements at 0 K, of −0.53 eV for Na and −0.49 eV for P, in equilibrium with solid Na₅P₄ (structure by analogy). The limit depends on how stable solid Na₅P₄ really is, for which only a predicted structure was used.", "In that growth, with the Fermi level at the conduction-band bottom, the formation energies, in the order in which the acceptors would pin it, are −0.19 eV for the Na vacancy (−), 0.62 eV for P on Na (2−), 0.39 eV for the P vacancy (−), 1.93 eV for P on Na (4−), 1.65 eV for P on Na (3−, spin 1/2), 1.11 eV for the P vacancy (2−, spin 1/2), 0.64 eV for interstitial P (−), 2.01 eV for the P vacancy (3−), 2.08 eV for Na on P (3−, spin 1/2), 3.10 eV for Na on P (4−), 2.42 eV for interstitial P (3−), 2.35 eV for Na on P (2−), 1.27 eV for P on Na (−, spin 1/2) and 1.75 eV for Na on P (−, spin 1/2). Where a defect costs more at a greater charge, by these energies it never takes that charge with the Fermi level in the gap. For a lower form of P on Na (4−) there is only a rough estimate from PBEsol, by which it would pin the Fermi level later. Around the Na vacancy (−), its 6 nearest P (at first 2.87 to 3.48 Å away) move by under 0.05 Å on average, and its 2 nearest Na (at first 3.28 to 3.30 Å away) move about 0.25 Å inwards.", "The P vacancy (3+), the P vacancy (2+), interstitial P (3+), interstitial P (2+), P on Na (4+) and P on Na (3+) are left out, since each doesn't hold that charge here, and takes electrons from the valence band or from distant atoms. Interstitial P (2−) is left out, since it doesn't hold that charge here, and gives electrons to the conduction band or to distant atoms. Whether a defect holds a charge was tested only in PBEsol or r²SCAN, so a state that is left out might be held with the Fermi level between r²SCAN's band edge and HSE06's. The p-type limit lies beyond r²SCAN's own band edge, so such a state could pin the Fermi level sooner. A hole or an electron in a wide orbital that is made of a band's own states is taken to move with that band's edge from r²SCAN to HSE06. The formation energies above include that change, which is 0.57 eV for Na on P (4+), 0.57 eV for Na on P (3+, spin 1/2), 0.28 eV for P on Na (+, spin 1/2), 0.13 eV for the P vacancy (3−), 0.07 eV for the P vacancy (2−, spin 1/2), 0.13 eV for Na on P (2−) and 0.13 eV for Na on P (4−).", "Another form of this crystal is 4 meV per atom lower, so this one may be unstable to a distortion that this supercell can't hold."]}, "run_times": {"this_property": ["Our DFT code, r²SCAN single point (16 atoms, 36 k-points): 12 s on 4 vCPUs (AMD EPYC).", "Our DFT code, HSE06 single point (16 atoms, 75 k-points): 2.2 min on 16 vCPUs (AMD EPYC).", "Our DFT code, r²SCAN single point with band energies (16 atoms, 75 k-points, bands at 4 k-points): 16 s on 4 vCPUs (AMD EPYC).", "Our DFT code, r²SCAN DFPT Γ-point phonons, permittivity and Born charges with their ground state (16 atoms, 64 k-points, further k-points of its own for the field's response): 80 s on 16 vCPUs (AMD EPYC).", "pydefect, finite-size charge corrections, 113 runs: 2 to 4 s each on 4 vCPUs, summing to 5.2 min.", "Its runs, timed or not, include those on the perfect crystal, and any on an element, but not those behind its hull of competing phases."]}}